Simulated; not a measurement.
{"step": "CH3C(O)N* → CH3CN* + O*", "face": "Cu(111)", "about": "Part of a network of reactions for the thermal atomic layer deposition of Cu on itself. The slab was cut from the crystal at rev-vdW-DF2's lattice (a = 3.608 Å), and is 6.2 Å thick, with its lowest 50% of atoms held. In rev-vdW-DF2's tests of this slab with Cl, CO and an adatom, a finer k-mesh than the energies' moved an energy of adsorption by up to 0.02 eV (1.4%), a wider cell (where the site was the same) by 0.03 eV (2.2%), and more held layers by 0.04 eV (3.0%), where the percentages are of those energies' mean size.", "method": "Plane-wave PAW DFT in our DFT code. rev-vdW-DF2 made the structures and vibrations, from starts that learned potentials proposed, and r²SCAN+rVV10, optB88-vdW and RPBE are single points on those structures. optB88-vdW is close kin to rev-vdW-DF2, so their agreement shows little, and RPBE has no dispersion, so it binds large fragments too weakly. A star marks what is adsorbed. Each fragment is alone in its cell on a clean face, where a film that grows is crowded and rough. Energies are electronic, with no zero-point energy unless they say so. The slab is Cu64, with its lowest 32 atoms held, in a cell of 0.90 nm² by 25 Å, with a dipole correction. Its k-mesh is 2×2 shifted for structures and 4×4 shifted for energies, which are extrapolated from a Gaussian smearing of 0.2 eV. Each energy had a search for lower electronic states. rev-vdW-DF2's also tested for a magnet, and the other methods have spin only where it found one. Wavenumbers are with the slab held still, so by the reduced mass the stretch of a bond to one of its atoms is too low, by up to about half where that atom is much the lighter. Reactants and products are each at their lowest found, and apart, from runs that aren't among those timed here. Atoms count as bonded within 1.22 times the sum of their covalent radii plus 0.1 Å, and hollows of different stacking aren't told apart.", "search": "The learned potential PET-MAD began 18 scans and 40 guesses with the bonds half made, and refined the lowest, which it also tried at 24 other places. Another learned potential climbed from 32 copies of the lowest tops. DFT tried 3 of the lowest paths, and a lower one may exist. Moves between sites and conformers are taken to be faster than the step. One calculator jumped between all these structures, which is the likely cause of any warning on its trajectory's energy.", "known_errors": ["Against 15 barriers of small molecules on Ru, Rh, Ir and NiAl, derived from measurements (three are those of functionals that match molecular beams, one of them RPBE), the mean absolute error was 0.41 eV (46% of the mean size) in rev-vdW-DF2, 0.50 (55%) in r²SCAN+rVV10, 0.35 (39%) in optB88-vdW and 0.16 (18%) in RPBE. On average rev-vdW-DF2 put the 7 from the gas 0.56 eV (77%) too low, the 5 splittings on the surface 0.29 eV (31%) too low and the 3 recombinations 0.28 eV (22%) too high. In rev-vdW-DF2, 29 differences between them of over 0.2 eV (0.87 on average) were 58% off, and 86% had the right sign. So rev-vdW-DF2 missed our pass mark (0.2 eV and 25%, with differences under 50% off and 85% right in sign). RPBE met it. Trends between faces are barely tested. No measured case had a halogen, a precursor or a large ligand, or was on Mo or a silicide.", "A random 162 steps were searched again on PET-MAD alone, about three times as hard and from another seed. In rev-vdW-DF2 its top was over 0.1 eV lower (about 14% of a typical barrier) in 24, and that much higher in 11. Only 10 of the lower ones were converged saddles that lead to the products, and those were at most 0.5 eV lower.", "As a test of the program alone, VASP made r²SCAN+rVV10 single points on the same structures for 1099 steps of smaller fragments without spin. Its barriers differed from our DFT code's by a mean 0.004 eV (0.6% of their mean size), and by at most 0.03."], "outcome": "The top is a saddle that was converged on DFT's forces, with a negative curvature along its mode. DFT relaxations from its two sides gave the structures before and after it. Those could stop at 0.05 eV/Å, so either may be a shelf and no true minimum.", "top_above_the_reactants_eV": {"rev-vdW-DF2": 1.12, "r²SCAN+rVV10": 1.14, "optB88-vdW": 1.06, "RPBE": 1.13, "range": "0.08 eV, 7% of their mean size (0.08 eV without RPBE)"}, "reaction_energy_eV": {"rev-vdW-DF2": 0.88, "r²SCAN+rVV10": 0.88, "optB88-vdW": 0.81, "RPBE": 0.73, "range": "0.15 eV, 18% of their mean size (0.07 eV without RPBE)", "signs": "agree"}, "rates": {"about": "By transition-state theory, at kT/h over the highest in free energy of the top and the two sides, with no tunnelling, diffusion or count of equivalent paths. Where two fragments meet, a constant is per site, and is to be multiplied by both coverages. The adsorbate's atoms vibrate harmonically on a rigid slab, with imaginary modes and those under 50 cm⁻¹ raised to that, which understates the entropy of what is loosely bound.", "°C": [200, 300, 400], "forward": {"rev-vdW-DF2_zero_point_change_to_the_top_eV": -0.06, "rev-vdW-DF2_prefactor_over_the_top_at_300_°C_per_s": "6.6e+12", "log10_rate_constant_per_s": {"rev-vdW-DF2": [1.5, 3.5, 4.9], "r²SCAN+rVV10": [1.2, 3.3, 4.8], "optB88-vdW": [2.1, 4.1, 5.4], "RPBE": [1.4, 3.4, 4.9], "range": [0.9, 0.8, 0.6], "range_without_RPBE": [0.9, 0.8, 0.6]}}, "backward": {"rev-vdW-DF2_zero_point_change_to_the_top_eV": -0.01, "rev-vdW-DF2_prefactor_over_the_top_at_300_°C_per_s": "4.2e+11", "log10_rate_constant_per_s": {"rev-vdW-DF2": [9.1, 9.6, 9.9], "r²SCAN+rVV10": [9.0, 9.4, 9.7], "optB88-vdW": [9.1, 9.5, 9.8], "RPBE": [7.5, 8.2, 8.7], "range": [1.6, 1.4, 1.2], "range_without_RPBE": [0.1, 0.2, 0.2]}}}, "in_rev-vdW-DF2": {"apart": {"CH3C(O)N*": "N to 3 Cu; O to 1 Cu", "CH3CN*": "N to 1 Cu", "O*": "O to 3 Cu"}, "along_the_path": {"before": {"eV_against_the_top_on_the_structures_mesh": -1.11, "parting_C5–O7_Å": 1.28, "bonded": "N to 3 Cu; O to 1 Cu"}, "top": {"eV_against_the_top_on_the_structures_mesh": 0.0, "parting_C5–O7_Å": 1.77, "bonded": "N to 1 Cu; O to 3 Cu"}, "after": {"eV_against_the_top_on_the_structures_mesh": -0.45, "parting_C5–O7_Å": 2.85, "bonded": "N to 1 Cu; O to 3 Cu"}}, "at_the_top": {"bonds_to_the_slab_Å": {"N6–Cu(s)": [1.94], "O7–Cu(s)": [1.96, 1.97, 2.0]}, "own_bonds_Å": {"C1–H2": 1.1, "C1–H3": 1.1, "C1–H4": 1.1, "C1–C5": 1.48, "C5–N6": 1.21, "C5–O7": 1.77}, "bader_charge_e": -1.03, "bader_charges_e": {"C1": 0.08, "H2": 0.05, "H3": 0.05, "H4": 0.04, "C5": 0.99, "N6": -1.26, "O7": -0.97}, "work_function_eV": {"clean": 5.02, "with_it": 4.54}, "d_band_centre_of_the_bonded_atoms_when_clean_eV": -2.44, "largest_move_of_a_slab_atom_Å": 0.17, "wavenumbers_cm-1": "385i 37 114 124 177 215 284 287 432 456 539 929 1011 1015 1347 1414 1420 1879 2961 3023 3044", "structure_Å": "C1 0.00 0.00 3.74; H2 0.13 1.09 3.80; H3 1.00 -0.46 3.77; H4 -0.60 -0.35 4.58; C5 -0.67 -0.35 2.47; N6 -1.66 -0.90 2.04; O7 0.43 0.28 1.25; Cu(s) -2.08 -1.15 0.16; Cu(s) 0.56 -1.21 -0.02; Cu(s) -0.80 1.17 -0.01; Cu(s) 1.85 1.12 0.12"}}, "run_times": ["a search for a fragment's poses with the learned potential PET-MAD (71 atoms): 406 s on 16 vCPUs (AMD EPYC).", "a search for a step's saddles with the learned potential PET-MAD (71 atoms): 600 s on 16 vCPUs (Intel Xeon).", "rev-vdW-DF2 search for a saddle and its ends in our DFT code, with the learned potential PET-MAD choosing the steps (71 atoms): 1,366 s on 16 vCPUs (AMD EPYC).", "rev-vdW-DF2 relaxation of a slab in our DFT code (64 atoms): 33 s on 16 vCPUs (AMD EPYC).", "rev-vdW-DF2 single point on a slab in our DFT code, with a search for lower electronic states, 3 runs (64 to 71 atoms): 22 to 389 s each on 16 vCPUs (AMD EPYC).", "r²SCAN+rVV10 single point on a slab in our DFT code, with a search for lower electronic states, 2 runs (64 to 71 atoms): 210 to 652 s each on 16 vCPUs (AMD EPYC, Intel Xeon).", "optB88-vdW single point on a slab in our DFT code, with a search for lower electronic states, 2 runs (64 to 71 atoms): 73 to 93 s each on 16 vCPUs (AMD EPYC, Intel Xeon).", "RPBE single point on a slab in our DFT code, with a search for lower electronic states, 2 runs (64 to 71 atoms): 50 to 67 s each on 16 vCPUs (AMD EPYC).", "searches for saddles and their ends with a learned potential, and not DFT (71 atoms): 13 s on one shared H100.", "rev-vdW-DF2 force constants of an adsorbate by finite differences in our DFT code, 2 runs (71 atoms): 822 to 994 s each on 16 vCPUs (Intel Xeon)."]}